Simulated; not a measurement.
{"formula": "Y3Ge3Si2", "space_group": "P-62m", "property": "Bader charges", "method": {"name": "r²SCAN, with Bader's analysis of the density", "program": "our DFT code", "known_error": "In our tests on over 100 crystals, our DFT code's and VASP's mean charges of an element differed by 0.01 e in the median, and by about 0.3 e at most, in perchlorates, where our DFT code's match a calculation with all the electrons."}, "notes": ["A Bader charge is not an oxidation state: in a salt it's usually smaller, and in an alloy it also counts how the atoms share the space.", "Our own script averages the atoms' charges, and gives any maximum of the density on a bond between two like atoms of a non-metal or metalloid to those atoms.", "Electrons between the atoms, as in an electride, count as an atom's unless the density has a maximum there."], "values": {"mean_charges_e": {"Y": 1.61, "Ge": -0.97, "Si": -0.96}, "mean_basin_volumes_Å3": {"Y": 16.1, "Ge": 25.1, "Si": 21.7}}, "structure": {"cell": {"a": 6.812, "c": 4.151}, "sites": [["Y", "3f", 0.3553, 0, 0], ["Ge", "3g", 0.7203, 0, 0.5], ["Si", "2d", "1/3", "2/3", 0.5]], "relaxed_in": "r²SCAN", "starting_structure": "a calculated one, made by putting other elements into a structure from the Materials Project or the Crystallography Open Database and relaxing it with the learned potential PET-OMat"}, "ground_state": {"method": "r²SCAN", "program": "our DFT code", "energy_above_hull_meV_per_atom": 10, "magnetic_order": "none"}, "run_times": {"this_property": ["Our DFT code, r²SCAN single point with Bader charges (8 atoms, 768 k-points): 18 s on 4 vCPUs (AMD EPYC)."]}}